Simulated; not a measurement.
{"material": "amorphous SiO₂/largely crystalline HfO₂ with an oxide layer of 75% Pa and 25% Ga", "family": "dipole layers between amorphous silica and largely crystalline hafnia", "design": {"dopant": "Pa", "codopant": "Ga", "share": 25}, "added_cations_1e14_per_cm2": {"Ga": 1.81, "Pa": 5.44}, "method": "Learned potentials made this structure. NEP89 quenched the two films, and PET-MAD relaxed them, and then, with every mass set to 25 u, melted the middle of the stack at 5000 K, held it at 3200 K for 4.5 ps, cooled it to 1400 K in 9 ps and then to 100 K, and relaxed it. r²SCAN at 500 eV (PAW, Γ point, dipole correction) then relaxed it for up to 12 steps, towards 0.12 eV/Å. Atoms tagged 0 stayed where the potentials put them, and those tagged 2 moved as one body. The undoped stacks' and crystalline oxides' values were calculated beforehand in the DFT code, with the same PAW files. A threshold shift is the vacuum step of a blank, which is the same stack with a layer of HfO₂, less this stack's.", "check_against_measurements": "This method missed its check: for six elements, differences between mean shifts were 0.32 V off, where 0.25 was allowed and predicting no change gives 0.44. That supports a large change's direction, and not its size. The other quantities are unchecked. No measured shift was compared for Ga. No measured shift was compared for Pa.", "limits": "There is no silicon channel, gate metal or fixed charge, and the layer was put at the interface by hand. The potentials have no explicit long-range electrostatics. PET-MAD's energies favour large dipoles more than r²SCAN's do, so it probably exaggerates differences between layers. The slab's free faces can set its gap. The melt's height is fixed by an assumed volume for each oxide, which the added thickness mostly repeats.", "note": "This is one small glass. Its step scatters from glass to glass by 0.6 to 1.2 V, depending on the layer, so only the mean of many is a prediction. A state's shares are as the DFT code divides it among the atoms, and another division would give other shares.", "zero_of_the_shifts": "The blank only adds HfO₂ to HfO₂, which should shift nothing, yet its vacuum step lies 0.26 ± 0.05 V from that of the stack with no layer, for an unknown cause. So the zero of these shifts is unsure by about that much, and those from the blank were mostly more negative than the measured ones. This layer's mean shift is negative from the blank and positive from the stack with no layer, so the calculation doesn't show which way it moves a threshold.", "threshold_shift_of_all_cells_V": {"mean": -0.136, "standard_error": 0.065, "cells": 128, "mean_from_the_stack_with_no_layer": 0.129}, "r2SCAN": {"vacuum_step_hafnia_less_silica_eV": -1.783, "slab_gap_eV": 3.022, "highest_filled_state_shares": {"O": 0.83, "Si": 0.0, "Hf": 0.01, "Pa": 0.15, "Ga": 0.0}, "lowest_empty_state_shares": {"O": 0.1, "Si": 0.0, "Hf": 0.0, "Pa": 0.89, "Ga": 0.0}, "threshold_shift_V": 0.729, "largest_force_left_eV_per_angstrom": 0.071, "dopants": {"Ga": {"effective_coordination_number": 4.33, "oxygen_bond_angstrom": 1.886, "share_of_its_oxygens_on_Si": 0.12, "share_of_its_oxygens_on_Hf": 0.62}, "Pa": {"effective_coordination_number": 4.7, "oxygen_bond_angstrom": 2.144, "share_of_its_oxygens_on_Si": 0.29, "share_of_its_oxygens_on_Hf": 0.57}}, "Si_O_Si_bridges": 43, "oxygens_on_one_Si": 10, "O_O_bonds": 0}, "structure_from_the_learned_potentials": {"cell_angstrom": [10.5, 10.5, 30.0], "elements": "O Si O O O Si Si Si Si O O Si O O Si O O Si O O O Si O O O O O Si Si Si O O O O O Si O Si O Si O O O Si Si O O O Si Si O O Si O Si O O O O O O Si O O Si O O O O O O Si Hf O O Hf O Hf O Hf O O Hf O Hf O O O O O Hf Hf Hf O O Hf O O O Hf O Hf O Hf O O O O Hf Hf Hf Hf O Hf O O O Hf O O O O O Hf O Hf O O O O Hf O O O O Hf O O O O O Hf O O Pa O O Pa O Pa O Ga O Pa O O O Ga O O Pa Pa O O O O O O O O", "tags": "00010110100001111010110111100011010001011100000110011110100001100101011122221121112222111111222122112222111122111222211221212211111221112122221111111111111111111111111111", "positions_angstrom": [[9.705, 2.914, 5.502], [5.353, 4.503, 6.913], [2.316, 9.972, 6.027], [3.852, 3.868, 11.146], [0.91, 6.389, 7.843], [1.879, 7.212, 11.946], [2.217, 3.189, 14.898], [0.956, 6.766, 6.244], [2.324, 10.217, 12.112], [6.154, 0.969, 8.109], [7.594, 1.298, 5.94], [10.492, 2.656, 8.653], [0.578, 3.699, 7.557], [9.404, 0.516, 14.394], [3.929, 3.777, 9.461], [1.663, 7.126, 10.332], [2.024, 10.212, 10.504], [9.18, 1.547, 6.279], [5.244, 0.119, 10.555], [6.654, 5.392, 6.534], [9.79, 2.407, 12.547], [8.654, 10.029, 10.978], [1.204, 1.643, 9.031], [5.738, 1.473, 14.112], [8.354, 7.035, 13.105], [9.461, 9.128, 12.064], [0.983, 4.277, 11.661], [7.882, 5.614, 7.539], [3.874, 9.891, 6.564], [2.011, 6.292, 9.029], [2.876, 5.991, 12.328], [6.67, 6.714, 10.699], [5.508, 2.968, 6.396], [8.359, 2.941, 15.803], [10.183, 0.298, 5.929], [0.75, 9.684, 6.492], [4.953, 0.424, 5.861], [7.822, 7.465, 9.813], [9.308, 1.839, 7.878], [2.573, 4.409, 12.068], [9.866, 0.195, 10.123], [2.522, 4.698, 9.262], [0.666, 5.363, 5.42], [6.073, 1.426, 6.543], [3.725, 6.947, 6.726], [9.153, 5.271, 6.695], [5.13, 4.514, 8.534], [6.955, 2.825, 10.539], [9.991, 4.004, 12.322], [10.303, 4.247, 6.236], [4.221, 5.457, 6.269], [9.685, 3.256, 9.886], [0.848, 0.118, 9.467], [7.692, 0.523, 11.802], [8.161, 3.802, 10.13], [3.804, 10.355, 8.128], [8.632, 4.586, 11.536], [2.442, 7.147, 5.79], [4.506, 8.368, 6.489], [0.769, 9.697, 8.126], [0.193, 8.203, 6.027], [9.498, 7.522, 12.093], [5.46, 7.381, 13.742], [7.91, 7.113, 8.19], [4.909, 0.551, 9.078], [1.041, 0.463, 12.766], [7.689, 4.542, 8.76], [4.151, 2.167, 9.271], [3.37, 6.848, 8.322], [1.594, 4.286, 15.909], [7.754, 9.084, 9.986], [10.472, 1.347, 13.572], [0.926, 6.461, 24.141], [0.917, 2.458, 22.573], [0.925, 4.984, 22.757], [4.423, 1.207, 24.153], [1.358, 10.176, 15.575], [2.922, 10.138, 19.15], [2.675, 5.31, 24.573], [0.94, 2.882, 20.356], [7.934, 3.098, 18.645], [3.871, 8.657, 15.359], [6.173, 3.87, 23.047], [6.175, 0.058, 24.58], [0.922, 1.204, 24.153], [7.921, 10.237, 22.759], [6.216, 8.432, 20.76], [2.705, 3.709, 21.015], [2.738, 8.902, 20.95], [6.318, 3.762, 13.032], [9.979, 4.075, 15.624], [4.216, 2.352, 20.443], [7.924, 6.46, 24.144], [4.42, 7.707, 22.566], [0.923, 10.239, 22.752], [8.119, 7.372, 20.354], [2.672, 2.5, 24.528], [7.919, 2.46, 22.567], [7.45, 6.019, 18.942], [4.8, 6.859, 15.714], [6.176, 7.75, 24.521], [7.923, 1.208, 24.152], [4.424, 10.235, 22.764], [2.673, 3.868, 23.052], [9.645, 3.688, 20.982], [2.371, 1.366, 20.045], [7.021, 5.695, 15.175], [8.105, 8.636, 18.754], [6.173, 9.122, 23.049], [9.672, 9.124, 23.037], [6.201, 9.809, 18.795], [0.906, 7.747, 20.422], [0.937, 9.294, 19.015], [4.424, 6.454, 24.148], [2.667, 7.753, 24.518], [9.666, 2.504, 24.529], [7.919, 7.71, 22.558], [9.54, 10.19, 19.152], [9.599, 8.961, 20.923], [9.674, 5.315, 24.571], [4.423, 4.984, 22.758], [7.656, 0.466, 19.829], [9.674, 7.755, 24.508], [4.34, 7.46, 20.422], [4.42, 2.456, 22.568], [2.672, 9.121, 23.043], [6.062, 2.922, 17.114], [9.884, 4.682, 13.794], [2.422, 6.612, 19.752], [4.398, 8.672, 18.835], [6.157, 4.4, 18.732], [9.675, 0.06, 24.569], [6.174, 5.308, 24.572], [10.045, 1.373, 20.071], [5.194, 5.304, 17.165], [8.16, 2.34, 20.441], [2.669, 0.058, 24.572], [3.022, 6.594, 16.821], [7.923, 4.987, 22.756], [0.926, 7.709, 22.555], [6.17, 2.501, 24.522], [9.672, 3.872, 23.052], [6.194, 3.298, 20.718], [4.826, 0.542, 19.794], [6.528, 6.023, 12.829], [3.369, 0.239, 17.366], [3.442, 2.379, 15.544], [5.812, 3.534, 15.208], [6.215, 7.926, 16.79], [3.37, 0.056, 15.288], [2.712, 3.538, 13.405], [10.028, 10.108, 15.834], [0.425, 6.981, 12.595], [5.914, 1.659, 12.052], [4.935, 5.726, 19.808], [1.244, 3.933, 18.703], [2.434, 8.622, 12.457], [7.793, 1.788, 17.173], [4.212, 3.419, 18.786], [0.781, 2.338, 14.685], [2.9, 5.081, 18.084], [8.042, 6.978, 16.796], [9.615, 5.606, 16.768], [3.584, 0.401, 12.856], [9.905, 6.535, 20.142], [6.628, 0.349, 17.246], [9.282, 8.473, 16.128], [9.412, 0.602, 17.346], [4.526, 5.083, 14.65], [9.236, 7.04, 10.541]]}, "structure_after_r2SCAN": {"cell_angstrom": [10.5, 10.5, 30.0], "elements": "O Si O O O Si Si Si Si O O Si O O Si O O Si O O O Si O O O O O Si Si Si O O O O O Si O Si O Si O O O Si Si O O O Si Si O O Si O Si O O O O O O Si O O Si O O O O O O Si Hf O O Hf O Hf O Hf O O Hf O Hf O O O O O Hf Hf Hf O O Hf O O O Hf O Hf O Hf O O O O Hf Hf Hf Hf O Hf O O O Hf O O O O O Hf O Hf O O O O Hf O O O O Hf O O O O O Hf O O Pa O O Pa O Pa O Ga O Pa O O O Ga O O Pa Pa O O O O O O O O", "tags": "00010110100001111010110111100011010001011100000110011110100001100101011122221121112222111111222122112222111122111222211221212211111221112122221111111111111111111111111111", "positions_angstrom": [[9.705, 2.914, 5.502], [5.353, 4.503, 6.913], [2.316, 9.972, 6.027], [3.93, 3.927, 11.125], [0.91, 6.389, 7.843], [1.948, 7.209, 11.954], [2.444, 3.004, 14.823], [0.956, 6.766, 6.244], [2.461, 10.187, 11.992], [6.154, 0.969, 8.109], [7.594, 1.298, 5.94], [10.492, 2.656, 8.653], [0.578, 3.699, 7.557], [9.642, 0.326, 14.323], [3.942, 3.781, 9.454], [1.696, 7.106, 10.35], [2.14, 10.165, 10.397], [9.18, 1.547, 6.279], [5.303, 0.057, 10.518], [6.654, 5.392, 6.534], [9.908, 2.33, 12.538], [8.695, 9.984, 10.974], [1.204, 1.643, 9.031], [5.84, 1.272, 14.062], [8.449, 6.853, 13.084], [9.402, 9.071, 12.11], [1.06, 4.236, 11.627], [7.882, 5.614, 7.539], [3.874, 9.891, 6.564], [2.011, 6.292, 9.029], [2.906, 5.974, 12.373], [6.776, 6.64, 10.722], [5.508, 2.968, 6.396], [8.783, 2.636, 15.744], [10.183, 0.298, 5.929], [0.75, 9.684, 6.492], [4.953, 0.424, 5.861], [7.885, 7.43, 9.816], [9.308, 1.839, 7.878], [2.639, 4.4, 12.057], [9.942, 0.144, 10.177], [2.529, 4.686, 9.251], [0.666, 5.363, 5.42], [6.073, 1.426, 6.543], [3.725, 6.947, 6.726], [9.153, 5.271, 6.695], [5.13, 4.514, 8.534], [6.96, 2.821, 10.529], [10.082, 3.93, 12.312], [10.303, 4.247, 6.236], [4.221, 5.457, 6.269], [9.699, 3.252, 9.893], [0.893, 0.107, 9.456], [7.728, 0.522, 11.742], [8.172, 3.788, 10.128], [3.804, 10.355, 8.128], [8.686, 4.521, 11.572], [2.442, 7.147, 5.79], [4.506, 8.368, 6.489], [0.769, 9.697, 8.126], [0.193, 8.203, 6.027], [9.547, 7.473, 12.092], [5.718, 7.246, 13.781], [7.91, 7.113, 8.19], [4.909, 0.551, 9.078], [1.166, 0.424, 12.6], [7.689, 4.542, 8.76], [4.173, 2.152, 9.34], [3.37, 6.848, 8.322], [1.89, 4.066, 15.899], [7.809, 9.049, 9.97], [10.633, 1.24, 13.498], [1.304, 5.894, 23.969], [1.295, 1.892, 22.401], [1.304, 4.417, 22.586], [4.802, 0.64, 23.982], [1.717, 10.014, 15.283], [3.27, 9.651, 18.957], [3.053, 4.743, 24.402], [1.31, 2.327, 20.203], [8.29, 2.605, 18.535], [4.137, 8.421, 15.388], [6.551, 3.303, 22.875], [6.554, -0.508, 24.408], [1.3, 0.637, 23.981], [8.3, 9.67, 22.587], [6.576, 7.906, 20.567], [3.08, 3.187, 20.834], [3.099, 8.379, 20.778], [6.484, 3.546, 13.042], [10.292, 3.848, 15.582], [4.593, 1.828, 20.266], [8.302, 5.893, 23.972], [4.798, 7.14, 22.394], [1.302, 9.672, 22.58], [8.491, 6.859, 20.178], [3.05, 1.934, 24.356], [8.297, 1.893, 22.396], [7.761, 5.574, 18.756], [5.018, 6.607, 15.72], [6.554, 7.183, 24.349], [8.301, 0.641, 23.98], [4.803, 9.668, 22.593], [3.052, 3.301, 22.88], [10.018, 3.134, 20.82], [2.754, 0.82, 19.952], [7.274, 5.416, 15.101], [8.514, 8.126, 18.55], [6.551, 8.555, 22.877], [10.051, 8.558, 22.866], [6.577, 9.299, 18.569], [1.249, 7.246, 20.262], [1.31, 8.786, 18.827], [4.802, 5.888, 23.977], [3.045, 7.186, 24.347], [10.044, 1.937, 24.358], [8.297, 7.143, 22.387], [9.919, 9.69, 18.949], [9.969, 8.447, 20.739], [10.053, 4.748, 24.4], [4.801, 4.417, 22.586], [8.037, -0.081, 19.655], [10.052, 7.188, 24.337], [4.693, 6.988, 20.25], [4.798, 1.889, 22.396], [3.05, 8.554, 22.872], [6.48, 2.517, 16.934], [10.09, 4.576, 13.797], [2.745, 6.082, 19.63], [4.715, 8.2, 18.66], [6.53, 3.917, 18.587], [10.053, -0.507, 24.397], [6.552, 4.741, 24.4], [10.415, 0.823, 19.936], [5.485, 4.81, 16.981], [8.533, 1.784, 20.29], [3.047, -0.509, 24.4], [3.355, 6.204, 16.85], [8.301, 4.42, 22.584], [1.304, 7.142, 22.383], [6.549, 1.934, 24.351], [10.05, 3.305, 22.881], [6.562, 2.819, 20.56], [5.205, 0.042, 19.57], [6.637, 5.84, 12.809], [3.63, -0.039, 17.222], [3.695, 2.199, 15.427], [5.973, 3.331, 15.17], [6.503, 7.621, 16.795], [3.735, -0.163, 15.161], [2.844, 3.473, 13.345], [10.405, 9.829, 15.637], [0.502, 7.046, 12.63], [5.933, 1.56, 12.004], [5.191, 5.24, 19.558], [1.602, 3.369, 18.545], [2.596, 8.608, 12.399], [8.189, 1.394, 16.989], [4.602, 2.907, 18.62], [1.011, 2.17, 14.613], [3.246, 4.599, 18.05], [8.373, 6.726, 16.58], [9.897, 5.373, 16.725], [3.727, 0.402, 12.704], [10.261, 6.002, 20.052], [7.054, -0.068, 17.103], [9.661, 8.196, 15.936], [9.819, 0.231, 17.212], [4.788, 4.945, 14.481], [9.32, 7.019, 10.527]]}, "run_times": ["melt and quench of 2 cells with the learned potential PET-MAD, 64 runs (170 atoms): 2,707 to 6,638 s each on 4 vCPUs (AMD EPYC, Intel Xeon).", "r²SCAN relaxation, 128 runs (170 atoms): 291 to 1,567 s each on 16 vCPUs (AMD EPYC, Intel Xeon).", "HSE06 single point, 4 runs (170 atoms): 476 to 1,054 s each on 16 vCPUs (AMD EPYC, Intel Xeon)."]}